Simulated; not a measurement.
{"fragment": "NH2", "formula": "H2N", "face": "C54-TiSi₂(111)", "about": "Part of a network of reactions for the thermal atomic layer deposition of TiSi2 on itself. The slab was cut from the crystal at rev-vdW-DF2's lattice (a = 4.805, b = 8.267, c = 8.541 Å), and is 6.9 Å thick, with its lowest 42% of atoms held and Si outermost. In rev-vdW-DF2 it had the lowest surface energy of 26 endings of 9 low-index faces that aren't polar, each in its smallest cell, at chemical potentials midway between those of the film's equilibria with its two neighbouring solids. In rev-vdW-DF2's tests of this slab with Cl, CO and an adatom, a finer k-mesh than the energies' moved an energy of adsorption by up to 0.01 eV (1.1%), a wider cell (where the site was the same) by 0.006 eV (0.5%), and more held layers by 0.04 eV (3.5%), where the percentages are of those energies' mean size. The film is taken to be this form of the crystal, though it may grow in another, or be amorphous.", "method": "Plane-wave PAW DFT. rev-vdW-DF2 made the structures and vibrations, from starts that learned potentials proposed, and r²SCAN+rVV10, optB88-vdW and RPBE are single points on those structures. optB88-vdW is close kin to rev-vdW-DF2, so their agreement shows little, and RPBE has no dispersion, so it binds large fragments too weakly. A star marks what is adsorbed. Each fragment is alone in its cell on a clean face, where a film that grows is crowded and rough. Energies are electronic, with no zero-point energy unless they say so. The slab is Ti24Si48, with its lowest 30 atoms held, in a cell of 1.36 nm² by 22.5 Å, with a dipole correction. Its k-mesh is 2×2 shifted for structures and 3×3 for energies, which are extrapolated from a Gaussian smearing of 0.2 eV. Each energy had a search for lower electronic states. rev-vdW-DF2's also tested for a magnet, and the other methods have spin only where it found one. Free molecules and solids were relaxed in rev-vdW-DF2 too, in cells and meshes of their own, and each method has one cutoff for them and the slab. Atoms count as bonded within 1.22 times the sum of their covalent radii plus 0.1 Å, and hollows of different stacking aren't told apart. Wavenumbers are with the slab held still, so by the reduced mass the stretch of a bond to one of its atoms is too low, by up to about half where that atom is much the lighter.", "search": "The learned potential PET-MAD relaxed 32 starts, which were made by docking it at random sites. It then tried 16 changes to the lowest. Another learned potential relaxed 96 more starts. DFT relaxed 2 of the proposed structures.", "known_errors": ["Against 9 binding energies of H, O and small molecules on Ru, Rh and Ir, derived from measurements, the mean absolute error was 0.33 eV (29% of the mean size) in rev-vdW-DF2, 0.49 (43%) in r²SCAN+rVV10, 0.33 (29%) in optB88-vdW and 0.29 (25%) in RPBE. In rev-vdW-DF2, all of them were too strong. RPBE's error is mostly that of NH₃ and two alkanes, which it binds too weakly or not at all. In rev-vdW-DF2, 7 differences between them of over 0.2 eV (0.61 on average) were 25% off, and 100% had the right sign. So rev-vdW-DF2 missed our pass mark (0.2 eV and 25%, with differences under 50% off and 85% right in sign). Trends between faces are barely tested. No measured case had a halogen, a precursor or a large ligand, or was on Mo or a compound.", "A random 75 early fragments were searched again, about three times as hard and from another seed. In rev-vdW-DF2 that found a state over 0.1 eV lower (3% of a mean formation energy) in 6 of them, by at most 0.8 eV. The larger ones among them had had about 50 to 65 starts on PET-MAD, where later ones have 112."], "formation_energy_eV": {"reaction": "NH3(g) → NH2* + 0.5 H2(g)", "rev-vdW-DF2": -0.77, "r²SCAN+rVV10": -0.83, "optB88-vdW": -0.77, "RPBE": -0.32, "range": "0.51 eV, 76% of their mean size (0.06 eV without RPBE)", "signs": "agree"}, "in_rev-vdW-DF2": {"bonded": "N to 1 Si and 1 Ti", "bonds_to_the_slab_Å": {"N1–Si(s)": [1.8], "N1–Ti(s)": [2.29]}, "own_bonds_Å": {"N1–H2": 1.02, "N1–H3": 1.02}, "bader_charge_e": -0.73, "bader_charges_e": {"N1": -1.5, "H2": 0.39, "H3": 0.38}, "work_function_eV": {"clean": 4.68, "with_it": 4.3}, "d_band_centre_of_the_bonded_atoms_when_clean_eV": 1.13, "largest_move_of_a_slab_atom_Å": 0.31, "wavenumbers_cm-1": "150 265 538 563 685 778 1497 3360 3453", "poses_and_their_eV_above_it_on_the_structures_mesh": [["N to 1 Si and 1 Ti", 0.0], ["N to 1 Si and 1 Ti", 0.1]], "structure_Å": "N1 0.00 0.00 1.08; H2 0.73 -0.31 1.72; H3 -0.63 0.66 1.55; Ti(s) 0.82 0.69 -0.95; Si(s) -0.74 -1.26 0.03"}, "run_times": ["a search for a fragment's poses with the learned potential PET-MAD (75 atoms): 122 s on 16 vCPUs (AMD EPYC).", "relaxations with a learned potential, and not DFT (75 atoms): 3 s on one shared H100.", "rev-vdW-DF2 relaxation of a slab, 3 runs (72 to 75 atoms): 25 to 79 s each on 16 vCPUs (AMD EPYC).", "rev-vdW-DF2 single point on a slab, with a search for lower electronic states, 3 runs (72 to 75 atoms): 15 to 238 s each on 16 vCPUs (AMD EPYC).", "r²SCAN+rVV10 single point on a slab, with a search for lower electronic states, 2 runs (72 to 75 atoms): 68 to 131 s each on 16 vCPUs (AMD EPYC).", "optB88-vdW single point on a slab, with a search for lower electronic states, 2 runs (72 to 75 atoms): 23 to 46 s each on 16 vCPUs (AMD EPYC).", "RPBE single point on a slab, with a search for lower electronic states, 2 runs (72 to 75 atoms): 31 to 41 s each on 16 vCPUs (AMD EPYC).", "rev-vdW-DF2 force constants of an adsorbate by finite differences in the DFT code (75 atoms): 268 s on 16 vCPUs (AMD EPYC)."]}